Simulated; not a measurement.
{"what": "The passage of one Ta atom through monolayer 1H-MoSe₂ with one Mo vacancy.", "series": ["Metals through monolayer 1H-MoSe₂ with one Mo vacancy (the metal changes)", "Ta through openings in monolayer 1H-MoSe₂ (the opening changes)", "Ta through sheets with one metal vacancy (the sheet changes)"], "method": "Plane-wave PAW DFT in our DFT code, with a smooth cutoff about 450 eV, Gaussian smearing of 0.01 eV, a dipole correction and a search for lower electronic states at each minimum and top. Structures, and every value that names no other method, are from r²SCAN+rVV10 on Γ alone, at its own lattice constant. The values of HSE06+rVV10, rev-vdW-DF2, RPBE are single points at those structures, and not their own minima or saddles. HSE06's rVV10 has our DFT code's own fitted damping. RPBE has no dispersion. Each value under energies includes the change that r²SCAN+rVV10 gave on a Γ-centred 3×3 k-mesh. The periodic cell is neutral, with one guest, and the sheet free-standing, with no substrate, metal film or field. Energies are static, with no zero-point or thermal terms, and with collinear spin and no spin–orbit coupling.", "search": "The learned potential PET-MAD-S 1.6 proposed the structures: it dropped the atom on up to ten spots of each face (or of one, where they're alike) and put it at 16 random places in the sheet, all within 2.5 Å of the defect's middle. The minima and tops given here were then relaxed in r²SCAN+rVV10, with every atom free and the cell fixed, the tops by a climbing elastic band. The atom was also dropped into the widest channel in r²SCAN+rVV10 itself. The path is the lowest over all those hops, which may be joined through copies by symmetry. Hops that looked far lower than the highest weren't climbed. No path was tried on which the atom stays behind in place of one of the sheet's, so a lower route may exist.", "lab_check": "The barriers are unchecked, as we found no measured one for a metal's passage through a known opening. Against related measurements, mostly on supported sheets or bulk crystals, r²SCAN+rVV10 missed two of our marks. Taking a top under the free atom's energy plus 0.3 eV as passable, it gave 4 of 5 reported outcomes (3 of them inferred with DFT's help), but not the only one that was blocked, Au at bilayer silica. For K on graphene it gave a binding 46% (0.46 eV) stronger, and a height just over 7% lower, than those on graphite, against marks of 25% and 7%. It met our marks on 6 bond lengths in graphene's holes (1.2% off on average; 4 are EXAFS fits of N-doped carbon powders) and on adatoms' sites and magnetism (5 of 6 right, but not Co's site).", "known_errors": "The search can miss a lower path or minimum. A second one, with other random starts and twice the effort, moved 5 of 58 random cases' barriers by over 0.1 eV: one down by 0.4 eV (53%), and four up by 8 to 14%. Another learned potential led DFT to a barrier over 0.1 eV lower in 2 of 27 (by 4 to 5%), and to such a deeper minimum in 1 of 28 (by 7% of its binding). Cells about twice as large moved 10 barriers by 0.05 eV on average (1.5% of their mean, but 45% of the smallest), and their binding energies by up to 7%, though the cases that depend most on the k-mesh weren't among them. In 4 cases VASP, on the same structures, differed by up to 0.02 eV in the barrier (at most 8%) and up to 0.13 eV in the binding energy (29% of that one).", "definitions": "A minimum counts if the guest has pulled none of the sheet's atoms from its place and lies within 3.3 Å of the defect's axis, or else only where no other was found. A landing is the lowest such one that an atom dropped from that side relaxed into, which can lie within the sheet, or at which the proposed paths stopped at over 2.2 Å from the middle on that side, if the way from there has the same top. A barrier is the path's top over that landing, so it leaves out the energy to get away again afterwards. The binding energy is the free atom's and the empty sheet's, less that of the deepest minimum that counts, which needn't lie on the path. A height is over the sheet's middle plane, as that lies about the atom. The solid metal is bcc Ta.", "empty_sheet": {"cell": "Mo26Se54", "unstrained_lattice_constant_A": 3.304, "faces_are_alike": true, "widest_straight_channel_radius_to_the_nuclei_A": 1.9, "cell_moment_muB": {"r²SCAN+rVV10": 4.0, "HSE06+rVV10": 4.0, "rev-vdW-DF2": 4.0, "RPBE": 4.0}, "highest_filled_and_lowest_empty_level_from_the_upper_vacuum_eV": {"r²SCAN+rVV10": [-5.33, -4.96], "HSE06+rVV10": [-5.62, -4.79]}, "about": "This is the lowest form that was found from starts near the plain cut. One whose atoms have hopped to other sites could be lower.", "largest_move_as_the_opening_relaxed_A": 0.11}, "free_atom_moment_muB": {"r²SCAN+rVV10": 3.0, "HSE06+rVV10": 3.0, "rev-vdW-DF2": 3.0, "RPBE": 3.0}, "outcome": "From above the atom relaxes as far as it does from below, so no barrier was found on the way in. What holds it back is the depth of its minimum. In r²SCAN+rVV10 the opening holds the atom 12.2 eV more tightly than the perfect sheet does, so getting away costs more than passing.", "energies": {"barrier_from_above_eV": {"r²SCAN+rVV10": 0.0}, "binding_energy_eV": {"r²SCAN+rVV10": 14.7, "HSE06+rVV10": 15.27, "rev-vdW-DF2": 14.28, "RPBE": 13.34}, "deepest_minimum_over_the_solid_metal_eV": {"r²SCAN+rVV10": -6.4}, "deepest_minimum_over_an_adatom_on_the_perfect_sheet_eV": {"r²SCAN+rVV10": -12.19, "HSE06+rVV10": -12.88, "rev-vdW-DF2": -11.95, "RPBE": -11.63}}, "agreement": {"binding_energy": "The 4 functionals span 1.93 eV (13% of r²SCAN+rVV10's value), and agree on the sign."}, "landing_from_above": {"height_A": -0.0, "nearest_neighbours_A": {"Se": [2.55, 2.55, 2.57, 2.57, 2.57, 2.57], "Mo": [3.28, 3.28, 3.33, 3.33, 3.38, 3.38]}, "guest_hirshfeld_moment_muB": 0.08, "guest_bader_charge_e": 1.66, "largest_move_of_a_sheet_atom_A": 0.15, "cell_moment_muB": {"r²SCAN+rVV10": 1.0, "HSE06+rVV10": 1.0, "rev-vdW-DF2": 1.0, "RPBE": 1.0}, "highest_filled_and_lowest_empty_level_from_the_upper_vacuum_eV": {"r²SCAN+rVV10": [-5.56, -5.4], "HSE06+rVV10": [-5.79, -5.36]}}, "structures": {"about": "Cartesian positions in Å, from r²SCAN+rVV10, of the guest and of 24 of the sheet's atoms about its way.", "cell": [[14.866, 8.583, 0.0], [-14.866, 8.583, 0.0], [0.0, 0.0, 17.0]], "empty": ["Mo 3.31 0.01 0.00", "Se 4.94 -0.96 1.66", "Se 4.94 -0.96 -1.66", "Se -3.25 1.88 1.64", "Se -3.25 1.88 -1.64", "Se 1.57 -0.91 1.59", "Se 1.57 -0.91 -1.59", "Mo -1.61 2.92 0.00", "Se 0.03 1.91 1.59", "Se 0.03 1.91 -1.59", "Se -1.64 4.80 1.67", "Se -1.64 4.80 -1.67", "Mo 1.69 2.92 0.00", "Se 3.31 1.91 1.66", "Se 3.31 1.91 -1.66", "Mo -1.68 -2.93 0.00", "Se 0.00 -3.82 1.66", "Se 0.00 -3.82 -1.66", "Mo 1.65 -2.88 0.00", "Se 3.30 -3.80 1.66", "Se 3.30 -3.80 -1.66", "Mo -3.33 -0.07 0.00", "Se -1.64 -0.98 1.59", "Se -1.64 -0.98 -1.59"], "landing_from_above": ["Ta 0.00 0.04 0.00", "Mo 3.33 0.01 0.00", "Se 4.97 -0.95 1.66", "Se 4.97 -0.95 -1.66", "Se -3.31 1.91 1.66", "Se -3.31 1.91 -1.66", "Se 1.68 -0.97 1.67", "Se 1.68 -0.97 -1.67", "Mo -1.67 2.87 0.00", "Se 0.00 1.95 1.69", "Se 0.00 1.95 -1.69", "Se -1.66 4.77 1.66", "Se -1.66 4.77 -1.66", "Mo 1.67 2.87 0.00", "Se 3.31 1.91 1.66", "Se 3.31 1.91 -1.66", "Mo -1.70 -2.89 0.00", "Se 0.00 -3.81 1.65", "Se 0.00 -3.81 -1.65", "Mo 1.69 -2.89 0.00", "Se 3.32 -3.83 1.67", "Se 3.32 -3.83 -1.67", "Mo -3.33 0.01 0.00", "Se -1.68 -0.97 1.67", "Se -1.68 -0.97 -1.67"]}, "run_times": ["relaxation with r²SCAN+rVV10 in our DFT code (3 atoms): 7 s on 8 vCPUs (AMD EPYC).", "starting structures, relaxed by the learned potential PET-MAD-S 1.6 (80 atoms): 45 s on 4 vCPUs (AMD EPYC).", "r²SCAN+rVV10 relaxations in our DFT code, with searches for lower electronic states, 25 runs (80 to 81 atoms): 198 to 2,154 s each on 16 vCPUs (AMD EPYC, Intel Xeon).", "a search for resting places and paths, by the learned potential PET-MAD-S 1.6 (81 atoms): 143 s on 8 vCPUs (Intel Xeon).", "single points in our DFT code, with searches for lower electronic states, by r²SCAN+rVV10, rev-vdW-DF2, RPBE, 3 runs (1 to 81 atoms): 84 to 1,696 s each on 16 vCPUs (AMD EPYC, Intel Xeon).", "HSE06+rVV10 single point in our DFT code, started from r²SCAN+rVV10's, with searches for lower electronic states (81 atoms): 46 s on one H100.", "HSE06+rVV10 single point in our DFT code, started from r²SCAN+rVV10's, with searches for lower electronic states, 2 runs (1 to 80 atoms): 16 to 81 s each on one H200.", "r²SCAN+rVV10 relaxation of the solid metal in our DFT code (1 atoms): 20 s on 8 vCPUs (AMD EPYC)."]}